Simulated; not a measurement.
{"formula": "Mg2HgSe3", "space_group": "Cc", "property": "point defect", "of": {"defect": "Hg on Mg's site", "site": ["Mg", "4a", 0, 0.0821, 0]}, "method": {"name": "HSE06 supercell at one k-point, with the atoms held where r²SCAN+rVV10 left them after a search in PBEsol, and corrected for its size", "program": "VASP 6.6.1, with our DFT code for the band gap and the permittivities, and pydefect 0.10.1 for the correction"}, "notes": ["Charges from +2 to −2 were calculated, in a supercell of 48 atoms whose images lie 11.2 Å apart. There, at one mean-value k-point, away from Γ, VASP relaxed 16 defect structures with PBEsol, and then, with r²SCAN+rVV10, the best at each charge that the defect held. A relaxation stops, often at its first step in the second functional, once it is predicted to gain under 4 meV more in the first or 8 meV in the second, and that gain is counted. One that runs out of steps may have up to 50 meV left. The size correction (after Kumagai and Oba) uses a static permittivity of 9.6 to 10.8 by axis. Of two sites it is on the one that is lowest at a charge of 0, by 0.00 eV in PBEsol. Its other charges were started only there, and on another site its levels may differ.", "An electron that might trap itself beside it wasn't sought. This Hg has no valence electron left to give once the defect's charge is 0, so at +2 the further holes are on the host's atoms. Only the nearest neighbours are listed, so longer bonds may be left out.", "The remaining notes are on the crystal's structure and ground state.", "The gap in r²SCAN+rVV10 is typically 20 to 30% too narrow, by our tests."], "caution": "Some of these results are doubtful; see the notes after them.", "values": {"host_band_gap_eV": 2.2, "stable_charges": [2, 0], "transition_levels": [{"charges": "+2/0", "above_valence_band_eV": 0.26, "below_conduction_band_eV": 1.94}]}, "structure": {"cell": {"a": 7.337, "b": 12.709, "c": 7.361, "beta": 109.6}, "sites": [["Mg", "4a", 0, 0.0821, 0], ["Mg", "4a", 0.0043, 0.2491, 0.5003], ["Hg", "4a", 0.0036, 0.4137, -0.0001], ["Se", "4a", 0.3707, 0.0876, 0.116], ["Se", "4a", 0.3745, 0.2571, 0.6309], ["Se", "4a", 0.3896, 0.4161, 0.1309]], "relaxed_in": "r²SCAN+rVV10", "starting_structure": "a calculated one from the Alexandria database"}, "ground_state": {"method": "r²SCAN+rVV10", "program": "our DFT code", "energy_above_hull_meV_per_atom": 33, "magnetic_order": "none"}, "notes_on_the_results": {"notes": ["VASP then ran HSE06 on three of the defect's structures and on the perfect cell, with the atoms held. Those are the states that were stable in r²SCAN or might become so, and the hybrid hasn't tested any other charge. The valence-band top is the perfect cell's highest level, moved by r²SCAN's step from its k-point to the true top, and the gap of 2.2 eV is HSE06's by our DFT code. These values leave out spin–orbit coupling, which narrows the ground state's gap by 0.10 eV.", "As the Fermi level rises through the gap, the defect's charge goes from +2 to 0. (+2/0) lies 0.26 eV above the valence-band top and 1.94 eV below the conduction-band bottom. It takes more than one electron at once (negative U), and there the charge +1 lies 0.18 eV higher. No negative state was found to be stable in the gap.", "Counting from the valence-band top, the study from r²SCAN+rVV10's energies, in the same gap, has (+2/0) at 0.18 eV.", "At a charge of 0, it has 4 Se at 2.67 Å, where Mg had 4 Se at 2.56 Å. At a charge of +2, it has 4 Se at 2.49 to 3.00 Å, where Mg had 4 Se at 2.56 Å, and lies 1.1 Å off the site, and 2 Se atoms have moved 0.8 to 0.9 Å off their sites, and two Se have formed a bond of 2.44 Å.", "That near the valence-band top, and at so high a charge, (+2/0) may not lie in the gap at all, given the error of the correction for the cell's size."], "on_the_method": {"known_error": "This sort of defect wasn't checked systematically, but donors' levels deeper than 0.1 eV were 0.3 eV from measured ones on average, and anion vacancies' 0.5 eV."}}, "run_times": {"this_property": ["Our DFT code, r²SCAN single point, 2 runs (12 atoms): 9 s (3×3×3 k-mesh) and 46 s (5×5×5 k-mesh) on 4 vCPUs.", "Our DFT code, r²SCAN single point with band energies, 2 runs (12 atoms, 3×3×3 k-mesh): 12 s (bands at 13 k-points) and 52 s (bands at 78 k-points) on 4 vCPUs.", "Our DFT code, HSE06 single point with band energies (12 atoms, 3×3×3 k-mesh, bands at 2 k-points): 83 s on 16 vCPUs (AMD EPYC).", "Our DFT code, r²SCAN single point with band energies (12 atoms, 4×4×4 k-mesh, bands at 4 k-points): 14 s on 4 vCPUs (AMD EPYC 9R45).", "Our DFT code, r²SCAN DFPT Γ-point phonons, permittivity and Born charges with their ground state (12 atoms, 60 k-points, further k-points of its own for the field's response): 4.9 min on 4 vCPUs (AMD EPYC 9R45).", "pydefect, finite-size charge corrections, 16 runs: 2 to 3 s each on 4 vCPUs (AMD EPYC), summing to 36 s.", "Its runs, timed or not, include those on the perfect crystal, and the semilocal search for the defect's structures."]}}